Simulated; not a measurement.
{"formula": "Na2Ni2O5", "space_group": "P1", "property": "relaxed structure and formation energy", "method": {"name": "r²SCAN+U (U = 2.4 eV on Ni)", "program": "dft", "known_error": "On oxides and halides with a U in our tests, it missed measured formation enthalpies by 0.03 eV per atom and volumes by 1% on average. Its competing phases and elements may have used any of our builds. Put on one zero, their energies agreed within 0.13 meV per atom in nine of ten, but about one magnetic run in fifty ended in another state."}, "notes": ["A learned potential took the relaxation's first steps, and DFT finished it. No distortion of lower symmetry was looked for, except any that an order of spins or orbitals brings, so the crystal may be unstable against one.", "The hull is built from a list of measured and predicted phases of these elements, in the same method. Most of those were relaxed by a learned potential and then loosely by DFT, which in a few left the potential's cell as it was.", "The energies of the metals with a U, and of O₂, F₂ and Cl₂, each have a shift that is fitted to measured formation enthalpies.", "A label such as Na1 counts that element's sites, in the structure's order.", "The formation energy is relative to bcc Na, Ni's fitted energy and O₂'s fitted energy.", "Our list of phases has no other structure of this formula, so none was compared.", "The relaxed crystal is itself among the listed phases, one from the Materials Project.", "In a compound of low-spin Fe, Co or Ni without moments, the gap in r²SCAN+U can be too wide as well as too narrow."], "values": {"formation_energy_eV_per_atom": -1.146, "energy_above_hull_meV_per_atom": 67, "band_gap_eV": 1.33, "gap_is_direct": false, "least_direct_gap_eV": 1.49, "density_g_per_cm3": 4.21, "volume_Å3_per_atom": 10.65, "magnetic_order": "none", "dimensions_of_bonding": 3, "is_polar": true, "nearest_neighbours_Å": {"Ni–O": 1.85, "Na–O": 2.13}, "neighbours": {"Na1, Na2 and Na4": "6 O at 2.28 to 2.53 Å", "Na3": "6 O at 2.13 to 2.20 Å [NaO₆ octahedron, angles 79 to 103°]", "Ni1, Ni2, Ni3 and Ni4": "6 O at 1.85 to 1.94 Å [NiO₆ octahedron, angles 78 to 100°]", "O1": "3 Ni (1 at 1.87, 1 at 1.90 and 1 at 1.91 Å) and 1 Na at 2.30 Å", "O2, O3, O5, O9 and O10": "2 Ni at 1.85 to 1.89 Å (99 to 101° apart) and 3 Na at 2.13 to 2.53 Å", "O4, O7 and O8": "3 Ni at 1.88 to 1.94 Å and 2 Na at 2.32 to 2.52 Å", "O6": "2 Ni at 1.86 and 1.87 Å (102° apart) and 2 Na at 2.15 and 2.35 Å"}, "shortest_distances_of_other_pairs_Å": {"Na–Na": 2.79, "Ni–Ni": 2.82, "Na–Ni": 2.83}, "lowest_mixture_of_other_formulas": [{"formula": "NaNiO2", "space_group": "C2/m", "share_of_atoms": 0.444, "formation_energy_eV_per_atom": -1.359, "structure_is_from": "the Materials Project"}, {"formula": "Na2Ni3O6", "space_group": "C2/m", "share_of_atoms": 0.407, "formation_energy_eV_per_atom": -1.23, "structure_is_by_analogy": true}, {"formula": "NaO3", "space_group": "Imm2", "share_of_atoms": 0.148, "formation_energy_eV_per_atom": -0.729, "structure_is_from": "the Materials Project"}], "energy_above_that_mixture_meV_per_atom": 67}, "structure": {"cell": {"a": 4.914, "b": 6.394, "c": 6.955, "alpha": 110.87, "beta": 95.65, "gamma": 105.81}, "sites": [["Na", "1a", 0, 0, 0], ["Na", "1a", 0.101, 0.3888, 0.4088], ["Na", "1a", 0.336, 0.2837, 0.8078], ["Na", "1a", 0.6868, 0.5856, 0.6104], ["Ni", "1a", 0.133, 0.8875, 0.3982], ["Ni", "1a", 0.5369, 0.6947, 0.2029], ["Ni", "1a", 0.7313, 0.0888, 0.5996], ["Ni", "1a", 0.9373, 0.4915, 0.0031], ["O", "1a", 0.2332, 0.7953, 0.1306], ["O", "1a", 0.2384, 0.4097, 0.111], ["O", "1a", 0.4285, 0.1762, 0.4958], ["O", "1a", 0.4354, 0.7828, 0.4718], ["O", "1a", 0.6656, 0.6317, 0.9536], ["O", "1a", 0.6973, 0.1749, 0.8784], ["O", "1a", 0.8373, 0.5845, 0.2734], ["O", "1a", 0.836, 0.9967, 0.3273], ["O", "1a", 0.98, 0.4023, 0.722], ["O", "1a", 1.0007, 0.9453, 0.6458]], "relaxed_in": "r²SCAN+U (U = 2.4 eV on Ni)", "before_relaxation": {"source": "a calculated one from the Alexandria database", "space_group": "P1", "cell": {"a": 4.97, "b": 6.476, "c": 7.047, "alpha": 110.64, "beta": 95.53, "gamma": 105.91}, "sites": [["Na", "1a", 0, 0, 0], ["Na", "1a", 0.0951, 0.3874, 0.4069], ["Na", "1a", 0.3347, 0.284, 0.808], ["Na", "1a", 0.6837, 0.5869, 0.612], ["Ni", "1a", 0.131, 0.8868, 0.3977], ["Ni", "1a", 0.536, 0.696, 0.2039], ["Ni", "1a", 0.7285, 0.0874, 0.5984], ["Ni", "1a", 0.9368, 0.4936, 0.0049], ["O", "1a", 0.2327, 0.7963, 0.1315], ["O", "1a", 0.237, 0.412, 0.112], ["O", "1a", 0.4267, 0.1742, 0.4947], ["O", "1a", 0.4324, 0.7819, 0.4709], ["O", "1a", 0.6659, 0.6334, 0.9557], ["O", "1a", 0.6994, 0.176, 0.879], ["O", "1a", 0.8354, 0.5859, 0.2741], ["O", "1a", 0.8353, 0.9962, 0.3271], ["O", "1a", 0.9753, 0.4022, 0.7221], ["O", "1a", 0.9981, 0.9444, 0.6443]]}}, "notes_on_the_results": {"notes": ["Through its 6 O, each Na shares edges with 3 to 4 Na and 5 to 6 Ni, and corners with 1 to 5 Na (Na–O–Na 156 to 167°) and 0 to 5 Ni. Through its 6 O, each Ni shares edges with 4 to 6 Na and 4 to 5 Ni, and corners with 2 to 5 Na.", "No moments survive from a start with parallel spins.", "Occupations of the d shells' natural orbitals, out of 1 for each spin, with U = 2.4 eV on Ni: Ni1, 1.00, 0.99 × 2, 0.54, 0.53 in both spins; Ni2, 1.00, 0.99 × 2, 0.54, 0.53 in both spins; Ni3, 1.00 × 2, 0.99, 0.54, 0.53 in both spins; Ni4, 1.00 × 2, 0.99, 0.54, 0.53 in both spins.", "The band gap is indirect, from the zone-boundary point k = (0, 0.5, 0) to the zone-boundary point k = (0.5, −0.5, 0). The least direct gap lies at a point near k = (−0.31, 0.48, 0.17). Here k is in the reciprocal axes of the conventional cell."]}, "run_times": {"relaxation_and_ground_state": ["The learned potential PET-OMat, first guess at the structure, which DFT may not use (18 atoms): 13 s on 4 vCPUs (AMD EPYC).", "r²SCAN+U single point, 3 runs (18 atoms): from 21 s (60 k-points, spin-polarised) to 33 s (240 k-points) on 16 vCPUs (Intel Xeon), summing to 77 s.", "r²SCAN+U relaxation (18 atoms, 60 k-points, 6 steps): 21 s on 16 vCPUs (Intel Xeon).", "r²SCAN+U single point with band energies, 2 runs (18 atoms, 240 k-points): 27 s (bands at 53 k-points) and 46 s (bands at 180 k-points) on 16 vCPUs (Intel Xeon).", "Together these used 46 vCPU-minutes."]}}